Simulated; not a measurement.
{"formula": "Cs2NaHoCl6", "space_group": "Fm-3m", "property": "effective masses", "method": {"name": "r²SCAN+rVV10 without spin–orbit coupling or phonons, as the bare bands' conductivity masses, averaged over each edge's carriers at 300 K", "program": "Our DFT code and BoltzTraP2 26.3.1", "known_error": "We have no test with 4f electrons in the core, and in our tests against HSE06 with spin–orbit coupling, r²SCAN's mean masses were 8% off for the electrons of 12 semiconductors and 13% off for the holes of nine, which were mostly too light."}, "notes": ["The distance to the next band is the least at one k-point, among the states within 0.1 eV of the edge.", "Real 4f levels, which are left out, can lie within the gap, and then take the place of a band edge.", "Spin–orbit coupling splits a degenerate valence top, and in our tests on nine cubic crystals made the holes' density-of-states mass 1.8 times lighter.", "The remaining notes are on the crystal's structure and ground state.", "Ho is calculated as trivalent, with its 4f electrons held in the core, so their moment and levels are left out. Its PAW file is pslibrary's, regenerated with an added f projector that was set by agreement with VASP.", "The gap in r²SCAN+rVV10 is usually too narrow, but the 4f levels that are left out, above all Pr's and Tb's, can really lie inside a wide gap, and make the real one narrower still."], "values": {"electron_mass_mₑ": 1.5, "electron_density_of_states_mass_mₑ": 3.4, "effective_density_of_conduction_states_at_300_K_per_cm3": 1.6e+20, "conduction_bottom_at": "Γ", "distance_to_the_next_conduction_band_eV": 0.0, "hole_mass_mₑ": 2.4, "hole_density_of_states_mass_mₑ": 8.8, "effective_density_of_valence_states_at_300_K_per_cm3": 6.6e+20, "valence_top_at": "Γ", "distance_to_the_next_valence_band_eV": 0.0}, "structure": {"cell": {"a": 10.611}, "sites": [["Cs", "8c", 0.25, 0.25, 0.25], ["Na", "4a", 0, 0, 0], ["Ho", "4b", 0.5, 0.5, 0.5], ["Cl", "24e", 0.2548, 0, 0]], "relaxed_in": "r²SCAN+rVV10", "starting_structure": "a calculated one from the Materials Project"}, "ground_state": {"method": "r²SCAN+rVV10", "program": "our DFT code", "energy_above_hull_meV_per_atom": 0, "magnetic_order_without_4f_moments": "none"}, "notes_on_the_results": {"notes": ["Three bands meet at the conduction bottom.", "Three bands meet at the valence top."]}, "run_times": {"this_property": ["Our DFT code, r²SCAN+rVV10 single point with band energies, 3 runs (10 atoms, 3×3×3 k-mesh): from 6 s (bands at 1 k-point) to 7 s (bands at 12 k-points) on 4 vCPUs (AMD EPYC), summing to 20 s.", "Our DFT code, r²SCAN+rVV10 single point with band energies, 4 runs (10 atoms, 3×3×3 k-mesh): from 6 s (bands at 122 k-points) to 13 s (bands at 320 k-points) on 16 vCPUs (AMD EPYC), summing to 33 s.", "BoltzTraP2, band interpolation and Boltzmann transport (10 atoms, 9 bands, 206 irreducible k-points): 11 s on 4 vCPUs (AMD EPYC).", "Together these used 11 vCPU-minutes."]}}